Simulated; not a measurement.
{"formula": "BaCu2GeSeS3", "space_group": "P1", "property": "refractive index and optical absorption", "method": {"name": "r²SCAN by independent particles, moved to HSE06's gap, without excitons, local fields, phonons or spin–orbit coupling", "program": "dft", "known_error": "In our tests on 54 crystals with direct gaps over 1.2 eV, it missed the refractive index measured below the gap by 3% on average, while Abbe numbers were about a quarter too high, and absorption near the edge was often only half the measured."}, "notes": ["The onsets share the error of HSE06's gap. In our tests on 80 compounds of Cu or Ag, HSE06 missed the measured gap by 0.35 eV on average, and was usually too narrow.", "Coordinates of k are in the reciprocal axes of the conventional cell.", "The remaining notes are on the crystal's structure and ground state.", "r²SCAN puts Cu's and Ag's filled d levels too high, so such a compound's gap is typically 0.6 to 1.1 eV too narrow, and can close."], "caution": "Some of these results are doubtful; see the notes after them.", "structure": {"cell": {"a": 6.283, "b": 6.287, "c": 6.332, "alpha": 60.86, "beta": 80.69, "gamma": 61.14}, "sites": [["Ba", "1a", 0, 0, 0], ["Cu", "1a", 0.3333, 0.4901, 0.6599], ["Cu", "1a", 0.6691, 0.4962, 0.3522], ["Ge", "1a", 0.5043, 0.9819, 0.513], ["Se", "1a", 0.4884, 0.3818, 0.1643], ["S", "1a", 0.1747, 0.9377, 0.5024], ["S", "1a", 0.5076, 0.0394, 0.8345], ["S", "1a", 0.8398, 0.6135, 0.5195]], "relaxed_in": "r²SCAN", "starting_structure": "a calculated one from the Open Quantum Materials Database"}, "values": {"refractive_index_at_long_wavelengths": 2.43, "electronic_permittivity": 5.91, "refractive_index_at_589_nm": 2.61, "refractive_index_at_589_nm_by_polarisation": {"nearly perpendicular to the bc plane": 2.54, "nearly perpendicular to the ab plane": 2.57, "along b": 2.71}, "birefringence_at_long_wavelengths": 0.121, "birefringence_at_589_nm": 0.172, "abbe_number": null, "onset_of_direct_absorption_at_1_per_μm_eV": 2.49, "onset_above_band_gap_eV": 0.89, "onset_of_direct_absorption_at_10_per_μm_eV": 3.11, "direct_absorption_at_589_nm_per_μm": 0.59, "efficiency_of_an_ideal_solar_cell_0.5_μm_thick_by_direct_absorption_percent": 15.6}, "ground_state": {"method": "r²SCAN", "program": "dft", "energy_above_hull_meV_per_atom": 49, "magnetic_order": "none"}, "notes_on_the_results": {"notes": ["Every transition is moved up by 0.80 eV, which makes the least direct gap 1.60 eV, as in HSE06. That is also its band gap.", "The transition across r²SCAN's least direct gap, at the zone-boundary point k = (0.5, 0, −0.5), is weak: its Kane energy 2|p|²/m is 0.14 eV, as a mean over polarisations. The first transition at that point whose mean Kane energy is 1 eV or more lies 1.82 eV higher.", "Direct absorption that is under 1 per μm, but can still matter in a thick piece, begins at the least direct gap of 1.60 eV.", "Some polarisation reaches 1 per μm at 1.69 eV, and at 2.74 eV all of them do, a spread of 1.05 eV. The first polarisation lies at 46° from c and the last at 51° from a, 80° apart.", "Up to 9 eV, the mean ε₂, smoothed, has peaks of 2.2 at 3.2 eV, 6.5 at 4.0 eV, 6.0 at 5.0 eV and 8.9 at 7.0 eV.", "Light of 589 nm lies above the direct gap, so the index there is the real part of a complex one, which we haven't tested and which can change fast with the wavelength. The mean index rises by 0.1671 from 656 to 486 nm, for an Abbe number of 9.6, which doesn't count, since the crystal absorbs at or near those wavelengths.", "Sunlight (AM1.5G) offers 25.6 mA/cm² above the band gap of 1.60 eV, of which a film 500 nm thick on a mirror, with no reflection at its front, absorbs 13.2. With only the radiative loss of a perfect absorber with that gap, a film's efficiency would be 15.6%."]}, "run_times": {"this_property": ["HSE06 single point with band energies (8 atoms, 5×5×5 k-mesh, bands at 1 k-point): 60 s on 16 vCPUs (AMD EPYC).", "r²SCAN single point with independent-particle optics (8 atoms, 210 k-points, 41 empty bands): 15 min on 4 vCPUs (AMD EPYC).", "r²SCAN single point with independent-particle optics (8 atoms, 210 k-points, 1 k-point for the optics, 18 empty bands): 24 s on 16 vCPUs (AMD EPYC).", "Together these used 83 vCPU-minutes."]}}